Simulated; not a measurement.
{"material": "amorphous La₅₃Hf₄₇ oxide", "family": "optical oxide films and glasses", "design": {"base": "La", "second": "Hf", "second_percent": 47, "third": null, "third_percent": 0, "fourth": null, "fourth_percent": 0}, "nominal_atomic_percent": {"Hf": 17.18, "La": 19.38, "O": 63.44}, "method": "One cell of this glass, which learned potentials quenched from the melt and DFT then relaxed. One cell's values scatter about the glass's. Springs kept the hot anions from pairing. So fast a quench leaves more disorder than a real glass has, and the composition may really crystallise or unmix. VASP then calculated the cells in r²SCAN+rVV10 at one k-point, without spin. A learned potential proposes how the ions follow a strain or a field, and directions in which it slides are pinned. That can leave one cell's modulus a fifth too high. The moduli are Voigt's averages, an upper bound. Neighbours are counted within 1.32 times the cation's usual distance to its three nearest anions, and their means are over the cations. The mean bond length averages each kind of bond's median. The formation energy is from the elements' crystals and molecules, with no correction. The electrons' responses are plain r²SCAN's. The spectrum is of independent electrons on a finer mesh, with the empty bands raised by HSE06's shift. Tauc's line is fitted where α is 30,000 to 200,000 per cm, and no gap is given where it ends well below the cells' lowest transitions. The index is at 633 nm, from ε∞ in a finite field, with that spectrum's dispersion.", "check_against_measurements": {"summary": "Against measurements on dense films and bulk glasses of oxides and oxynitrides, this method's mean error, and its root-mean-square error in a change, were: density 1% low and 5% (45 cases); Young's modulus 18% low and 21% (29 cases); index 1% high and 3% (34 cases); dielectric constant κ 3% low and 37% (76 cases); Tauc gap 13% low and 23% (31 cases, and 1 with no value). Over amorphous materials of all sorts, they were 1% high and 2% for 50 bond lengths, and 1% high and 13% for 53 coordination numbers. No formation energy or thermal conductivity was compared.", "properties": {"density": {"bar": "met", "least_change_taken_as_resolved": "12%"}, "Young's modulus": {"bar": "missed, with an error in a change of 21% (23% among films), against a bar of 11% and 64% for predicting no change", "least_change_taken_as_resolved": "26%"}, "refractive index": {"bar": "missed, with an error in a change of 4.1% among films, against a bar of 3.5% and 19% for predicting no change", "least_change_taken_as_resolved": "7%"}, "dielectric constant κ": {"bar": "missed, with an error in a change of 37% (45% among films), against a bar of 15% and 90% for predicting no change", "least_change_taken_as_resolved": "57%"}, "Tauc gap": {"bar": "missed, with an error in a change of 23%, against a bar of 9% and 39% for predicting no change", "least_change_taken_as_resolved": "26%"}, "mean bond length": {"bar": "missed, with an error in a change of 2.7% among films, against a bar of 2% and 22% for predicting no change", "least_change_taken_as_resolved": "4%"}, "mean coordination number": {"bar": "missed, with an error in a change of 13% (15% among films), against a bar of 10% and 69% for predicting no change", "least_change_taken_as_resolved": "17%"}}}, "known_limit": "In the comparison with measurements, five of nine films with much La or Zr had a calculated κ of 1.6 to 1.8 times the measured one, though two of LaLuO₃ had a third too little. So a rise in κ that comes from adding either may not be real.", "atoms_in_the_cell": {"Hf": 18, "La": 20, "O": 66}, "density_g_per_cm3": 7.21, "youngs_modulus_gpa": 78.359, "mean_coordination": 6.342, "mean_bond_length_angstrom": 2.304, "formation_energy_ev_per_atom": -3.728, "static_dielectric_constant": 18.419, "refractive_index": 2.012, "tauc_gap_ev": 5.433, "bulk_modulus_gpa": 89.67, "shear_modulus_gpa": 28.928, "electronic_dielectric_constant": 3.931, "hse06_gap_between_levels_at_gamma_ev": 4.985, "failures": [], "structure_from_the_learned_potential": {"cubic_cell_side_angstrom": 11.778, "positions_angstrom": {"Hf": [[6.604, 1.105, 11.066], [2.504, 7.957, 1.371], [8.263, 8.732, 4.081], [2.724, 11.068, 2.689], [6.126, 11.325, 4.411], [5.068, 1.694, 2.049], [11.209, 5.901, 8.36], [9.055, 6.474, 1.938], [0.903, 0.009, 9.119], [2.019, 3.5, 6.901], [1.518, 7.172, 6.251], [5.696, 7.341, 9.359], [8.043, 6.227, 6.96], [9.352, 11.495, 9.82], [9.498, 11.718, 3.897], [11.129, 1.382, 6.833], [5.454, 4.449, 7.743], [1.15, 1.791, 4.227]], "La": [[10.432, 8.997, 6.983], [3.955, 10.186, 11.08], [3.522, 2.026, 9.887], [11.612, 8.301, 11.083], [8.687, 5.978, 10.485], [1.752, 3.314, 1.162], [8.201, 2.66, 8.653], [6.665, 10.29, 7.732], [11.719, 0.084, 0.685], [3.017, 4.968, 3.819], [7.611, 9.44, 0.633], [2.632, 10.511, 6.465], [5.442, 6.346, 1.235], [11.002, 5.055, 4.56], [2.585, 6.044, 9.844], [11.728, 3.121, 10.033], [0.03, 8.892, 3.58], [9.028, 2.946, 1.297], [7.661, 2.749, 5.127], [5.142, 7.422, 5.549]], "O": [[2.791, 11.246, 8.944], [11.384, 6.081, 10.398], [2.471, 9.152, 3.132], [0.473, 8.099, 1.437], [3.707, 3.423, 8.009], [4.846, 6.258, 3.565], [5.961, 1.589, 3.87], [6.221, 5.399, 6.158], [9.015, 10.091, 8.454], [10.852, 10.982, 2.586], [1.316, 1.177, 10.736], [2.08, 11.67, 4.519], [8.519, 7.751, 5.808], [9.543, 7.539, 0.368], [7.833, 5.214, 0.825], [0.929, 4.56, 8.31], [7.457, 7.649, 2.454], [11.202, 0.755, 4.894], [11.489, 10.601, 10.187], [1.632, 1.127, 2.294], [1.143, 6.633, 4.288], [9.899, 7.457, 3.491], [9.269, 1.953, 6.728], [2.204, 8.081, 11.121], [2.541, 5.325, 6.159], [6.217, 10.925, 11.42], [6.77, 2.036, 1.117], [3.914, 3.267, 2.182], [9.806, 9.871, 4.879], [2.067, 10.581, 0.851], [5.024, 11.108, 6.058], [8.616, 1.683, 10.943], [5.06, 9.214, 9.238], [2.234, 3.843, 10.736], [9.919, 4.284, 9.033], [2.682, 2.633, 5.185], [0.907, 3.611, 3.299], [7.096, 7.651, 10.801], [8.936, 4.793, 5.894], [7.442, 0.257, 9.204], [9.414, 6.963, 8.359], [6.651, 7.822, 7.588], [7.927, 10.535, 2.986], [7.801, 0.133, 5.284], [10.592, 1.154, 8.988], [4.467, 1.094, 0.095], [2.819, 6.015, 1.54], [4.469, 8.519, 0.976], [9.064, 1.801, 3.277], [11.27, 2.532, 0.531], [3.213, 8.294, 6.344], [9.937, 4.783, 2.519], [0.938, 7.364, 8.331], [6.522, 2.857, 7.098], [4.68, 6.271, 10.81], [4.413, 6.185, 8.195], [4.664, 11.482, 2.708], [6.432, 9.257, 4.79], [0.179, 3.014, 5.892], [0.151, 11.261, 7.294], [11.275, 6.506, 6.405], [7.047, 5.284, 8.76], [0.728, 9.012, 5.837], [5.855, 2.494, 9.849], [1.195, 1.859, 8.046], [9.318, 10.742, 11.632]]}}, "structure_relaxed_by_dft": {"cubic_cell_side_angstrom": 11.752, "positions_angstrom": {"Hf": [[6.56, 1.122, 11.0], [2.498, 7.986, 1.356], [8.249, 8.704, 4.109], [2.726, 11.046, 2.699], [6.124, 11.318, 4.375], [5.066, 1.689, 2.022], [11.178, 5.876, 8.345], [8.958, 6.441, 1.983], [0.884, 0.009, 9.095], [2.024, 3.497, 6.866], [1.526, 7.161, 6.242], [5.666, 7.351, 9.333], [8.037, 6.191, 6.984], [9.304, 11.48, 9.805], [9.473, 11.686, 3.905], [11.116, 1.376, 6.804], [5.462, 4.404, 7.764], [1.143, 1.794, 4.204]], "La": [[10.436, 8.97, 7.002], [3.943, 10.17, 11.039], [3.488, 1.991, 9.802], [11.574, 8.272, 11.053], [8.654, 5.992, 10.481], [1.786, 3.255, 1.132], [8.198, 2.665, 8.604], [6.666, 10.262, 7.637], [11.682, 0.06, 0.675], [2.974, 4.982, 3.787], [7.571, 9.426, 0.651], [2.657, 10.487, 6.46], [5.401, 6.315, 1.227], [10.972, 5.04, 4.567], [2.562, 6.027, 9.821], [11.694, 3.119, 10.016], [0.033, 8.874, 3.579], [8.99, 2.922, 1.294], [7.661, 2.773, 5.092], [5.152, 7.374, 5.551]], "O": [[2.799, 11.276, 8.917], [11.429, 6.03, 10.387], [2.48, 9.13, 3.148], [0.471, 8.099, 1.433], [3.702, 3.394, 7.964], [4.846, 6.218, 3.566], [5.973, 1.595, 3.827], [6.245, 5.36, 6.173], [8.997, 10.099, 8.404], [10.815, 10.936, 2.581], [1.305, 1.164, 10.722], [2.076, 11.663, 4.522], [8.515, 7.679, 5.792], [9.517, 7.483, 0.407], [7.8, 5.184, 0.796], [0.928, 4.545, 8.267], [7.397, 7.617, 2.488], [11.168, 0.762, 4.863], [11.45, 10.559, 10.151], [1.649, 1.106, 2.276], [1.145, 6.631, 4.28], [9.882, 7.445, 3.475], [9.261, 1.936, 6.69], [2.202, 8.087, 11.073], [2.551, 5.322, 6.136], [6.202, 10.915, 11.396], [6.765, 2.026, 1.088], [3.938, 3.28, 2.159], [9.769, 9.852, 4.906], [2.062, 10.511, 0.867], [4.995, 11.109, 6.018], [8.592, 1.656, 10.877], [5.024, 9.214, 9.185], [2.236, 3.82, 10.682], [9.895, 4.29, 9.034], [2.685, 2.649, 5.135], [0.881, 3.605, 3.251], [7.054, 7.666, 10.786], [8.973, 4.741, 5.988], [7.384, 0.249, 9.166], [9.413, 6.977, 8.375], [6.661, 7.794, 7.592], [7.874, 10.505, 3.002], [7.785, 0.142, 5.284], [10.581, 1.136, 8.963], [4.45, 1.109, 0.058], [2.829, 6.035, 1.516], [4.471, 8.524, 0.977], [9.024, 1.768, 3.251], [11.224, 2.514, 0.534], [3.231, 8.268, 6.343], [9.663, 4.716, 2.711], [0.905, 7.379, 8.32], [6.506, 2.832, 7.052], [4.655, 6.268, 10.779], [4.418, 6.157, 8.168], [4.666, 11.451, 2.685], [6.45, 9.257, 4.881], [0.192, 3.009, 5.856], [0.168, 11.234, 7.261], [11.263, 6.494, 6.4], [7.06, 5.246, 8.765], [0.748, 8.996, 5.832], [5.842, 2.547, 9.782], [1.201, 1.861, 8.019], [9.305, 10.698, 11.613]]}}, "run_times": ["melt and quench on the learned potential PET-MAD-S 1.6 (with VASP's single points, to correct its pressure), 6 runs (96 to 104 atoms): 5,594 to 16,414 s each on 4 vCPUs (AMD EPYC, Intel Xeon).", "r²SCAN+rVV10 relaxation in VASP, 6 runs (96 to 104 atoms): 722 to 2,689 s each on 16 vCPUs (AMD EPYC).", "r²SCAN response to a field in VASP, 4 runs (101 to 104 atoms): 2,859 to 4,791 s each on 16 vCPUs (AMD EPYC, Intel Xeon).", "r²SCAN response to a field in VASP (again, by damped steps, as the Born charges had missed their sum rule) (101 atoms): 3,139 s on 16 vCPUs (AMD EPYC).", "r²SCAN+rVV10 force constants in VASP, 4 runs (101 to 104 atoms): 1,064 to 2,738 s each on 16 vCPUs (AMD EPYC, Intel Xeon).", "r²SCAN+rVV10 elastic constants in VASP, 6 runs (96 to 104 atoms): 2,030 to 4,405 s each on 16 vCPUs (AMD EPYC, Intel Xeon).", "HSE06 levels in VASP, 4 runs (101 to 104 atoms): 314 to 857 s each on 16 vCPUs (AMD EPYC).", "r²SCAN optical spectrum in VASP, 4 runs (101 to 104 atoms): 1,034 to 2,179 s each on 16 vCPUs (AMD EPYC)."]}